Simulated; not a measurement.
{"formula": "MgZnSnF6", "space_group": "P312", "property": "electric field gradients and quadrupole couplings", "method": {"name": "r²SCAN", "program": "dft", "known_error": "In our tests on 74 crystals, 83 quadrupole couplings of various elements lay typically 10% from the measured ones, and within 25% four times in five, though small ones can be far off."}, "notes": ["The gradients are for atoms at rest. Vzz is the tensor's principal value of largest size. A coupling is the size of eQVzz/h, for the isotope's tabulated quadrupole moment Q (Stone, IAEA, INDC(NDS)-0833, 2021).", "Spin–orbit coupling is left out, which can move the gradients at and beside Sn. In our tests it moved some heavy elements' by next to nothing, and Bi's in Bi₂Se₃ by over half.", "The remaining notes are on the crystal's structure and ground state.", "The gap of a halide in r²SCAN is typically 25 to 35% too narrow, by our tests."], "values": {"sites": {"Mg": {"Vzz_1e21_V_per_m2": 0.3, "asymmetry": 0.0, "isotope": "25Mg", "quadrupole_coupling_size_MHz": 1.45, "highest_NQR_line_MHz": 0.434}, "Zn": {"Vzz_1e21_V_per_m2": 1.24, "asymmetry": 0.0, "Vzz_axis": "along c", "isotope": "67Zn", "quadrupole_coupling_size_MHz": 3.65, "highest_NQR_line_MHz": 1.1}, "Sn": {"Vzz_1e21_V_per_m2": -1.83, "asymmetry": 0.0}, "F": {"Vzz_1e21_V_per_m2": -5.26, "asymmetry": 0.71}}}, "structure": {"cell": {"a": 5.294, "c": 5.104}, "sites": [["Mg", "1a", 0, 0, 0], ["Zn", "1c", "1/3", "2/3", 0], ["Sn", "1f", "2/3", "1/3", 0.5], ["F", "6l", 0.0284, 0.3273, 0.2137]], "relaxed_in": "r²SCAN", "starting_structure": "a calculated one from the Alexandria database"}, "ground_state": {"method": "r²SCAN", "program": "dft", "energy_above_hull_meV_per_atom": 57, "magnetic_order": "none"}, "run_times": {"this_property": ["r²SCAN single point with electric field gradients (9 atoms, 392 k-points): 9 s on 4 vCPUs (AMD EPYC)."]}}